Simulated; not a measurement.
{"formula": "TaCrMn4", "space_group": "F-43m", "property": "plasma frequency and Fermi velocity", "method": {"name": "r²SCAN", "program": "The DFT code and BoltzTraP2 26.3.1", "known_error": "In our tests on 28 metals, its plasma frequencies missed the measured ones by 13% in the median and were mostly too high, most of all in the magnets Fe and FeSn, at 1.7 and 2.6 times the measured."}, "notes": ["BoltzTraP2 interpolated the bands from 129 irreducible k-points. The sums over the Fermi surface are at 300 K, without spin–orbit coupling, averaged over magnetic domains. The plasma frequency is Drude's, unscreened. All electrons are taken to have one mean free path λ, which isn't calculated. Correlations that make electrons heavier are left out.", "These are the figures of the magnetic order that is given, and can change much with that order.", "The remaining notes are on the crystal's structure and ground state.", "r²SCAN puts the magnetic metals Cr, Fe and Co too low in energy beside many of their compounds, so one that has been made can seem unstable, most of all where that element is among its competing phases.", "r²SCAN can give a metal moments that are too large, or that the real one lacks, and can choose the wrong order."], "caution": "The crystal's structure or ground state is in some doubt; see the notes after the results.", "values": {"plasma_frequency_eV": 2.01, "rms_fermi_velocity_1e5_m_per_s": 1.87, "resistivity_times_mean_free_path_1e-16_ohm_m2": 24.6}, "structure": {"cell": {"a": 6.906}, "sites": [["Ta", "4a", 0, 0, 0], ["Cr", "4c", 0.25, 0.25, 0.25], ["Mn", "16e", 0.624, 0.624, 0.624]], "relaxed_in": "r²SCAN", "starting_structure": "a calculated one from the Alexandria database"}, "ground_state": {"method": "r²SCAN", "program": "dft", "energy_above_hull_meV_per_atom": 156, "magnetic_order": "antiferromagnetic"}, "notes_on_the_results": {"notes": ["On their own k-mesh, these sums have 0.61 states per eV and atom at the Fermi level.", "The remaining notes are on the crystal's structure and ground state.", "In its magnetic order, a distortion strains the crystal by up to 0.4% and shifts atoms by up to 0.05 Å, which is averaged out in the structure that is given."]}, "run_times": {"this_property": ["r²SCAN single point with band energies, 3 runs (12 atoms, 490 k-points, spin-polarised): from 35 s (bands at 60 k-points) to 2.3 min (bands at 320 k-points) on 16 vCPUs (Intel Xeon), summing to 3.6 min.", "BoltzTraP2, band interpolation and Boltzmann transport, 2 runs (12 atoms, 18 bands): 6 s (60 irreducible k-points) and 7 s (129 irreducible k-points) on 4 vCPUs (Intel Xeon).", "Together these used 58 vCPU-minutes."]}}